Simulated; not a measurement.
{"material": "amorphous Si₀.₇Ti₀.₃O₂ on 4H-SiC", "family": "amorphous insulators on GaN and silicon carbide", "design": {"channel": "4H-SiC", "host": "Si", "guest": "Ti", "share": 0.3, "nitrogen": 0}, "what": "one periodic stack of amorphous Si₀.₇Ti₀.₃O₂ and 4H-SiC(0001), with two interfaces", "formula": "Ti10C120H24O80Si144", "method": "Quenched from the melt with the learned potential PET-MAD, and partly relaxed in r²SCAN with the channel's inner planes held. The barriers use this stack's line-up, HSE06 edges for the channel, and dielectric-dependent PBE0 edges for the vibrating glass. The channel is two mirrored halves, whose backs are capped with hydrogen and face each other across a gap.", "check_against_measurements": {"summary": "Barriers for holes were compared with 18 photoemission values from three groups, mostly of simple oxides on GaN. A change of insulator within one group's values was 0.63 eV off, against 1.03 eV for predicting no change, but among the metal oxides alone it was hardly better than predicting no change. Barriers for electrons failed the same check (1.6 eV off, no better than no change), and oxynitrides, the interface's own dipole and the other properties are unchecked.", "properties": {"barrier for holes": {"bar": "missed, with an error in a change of 0.63 eV, where 0.5 was allowed and predicting no change gives 1.03", "least_change_taken_as_resolved": "0.65 eV"}}, "failed": {"barrier for electrons": "an error in a change of 1.63 eV, against a bar of 0.50 and 1.60 for predicting no change"}}, "known_limit": "Against 12 measured cases on GaN and SiC, ten of this method's conduction edges were within about 0.8 eV, as often high as low. MgO's was about 3 eV too low, and that of an oxide of Al and Ti 1.5 eV too high. So a change in the barrier for electrons between insulators was no better than predicting none.", "caveats": ["By our own rule, a cell is partly crystallised if its cations' strongest Bragg peak is over half a perfect crystal's. Glassy ones have 0.15 to 0.4 of it, and some lie between.", "The hybrid's gaps of these glasses can miss those of real films by about 2 eV either way. Silica's is 9.9 eV against a measured 8.9 (Afanas'ev and Stesmans, 2000), and MgO's barriers on GaN are 2.3 eV for holes and 0.1 for electrons, against a measured 1.2 and 2.8 (Supardan and colleagues, 2019)."], "against_photoemission": "This very pair wasn't compared. In the check's SiO₂ on 4H-SiC, the insulator's conduction edge over the channel's valence edge is 0.13 eV above one group's measured value, and the barrier for holes is 0.88 eV above one group's measured value. This design may miss by another amount.", "quench_ps": 13.8, "partly_crystallised": false, "strongest_bragg_peak_of_the_cations": 0.24, "barriers_ev": {"electrons": 0.871, "holes": 3.204}, "r2scan_gap_at_one_k_point_ev": 2.559, "largest_force_left_ev_angstrom": 0.116, "structure_from_learned_potential": {"lattice_angstrom": [[9.228, 5.328, 0.0], [-9.228, 5.328, 0.0], [0.0, 0.0, 46.546]], "sites_fractional": [["Si", 0.0084, 0.5078, 0.5895], ["Si", 0.1692, 0.8438, 0.5892], ["Si", 0.9972, 0.0048, 0.5889], ["Si", 0.1694, 0.3341, 0.5893], ["Si", 0.3404, 0.6782, 0.5886], ["Si", 0.3356, 0.1749, 0.5883], ["Si", 0.5028, 0.5072, 0.5872], ["Si", 0.6646, 0.8383, 0.586], ["Si", 0.4939, 0.0061, 0.589], ["Si", 0.6751, 0.3459, 0.5902], ["Si", 0.8328, 0.6719, 0.5875], ["Si", 0.8325, 0.1673, 0.5893], ["C", 0.1717, 0.6755, 0.5761], ["C", 0.3319, 0.0077, 0.5744], ["C", 0.1662, 0.1689, 0.575], ["C", 0.3331, 0.5053, 0.5759], ["C", 0.5004, 0.8423, 0.5739], ["C", 0.5052, 0.3399, 0.5755], ["C", 0.6674, 0.6722, 0.5737], ["C", 0.8332, 0.0038, 0.5744], ["C", 0.6673, 0.1731, 0.5773], ["C", 0.8403, 0.507, 0.5753], ["C", 0.0004, 0.8393, 0.576], ["C", 0.0019, 0.3362, 0.5767], ["Si", 0.1676, 0.6683, 0.535], ["Si", 0.3328, 0.0012, 0.5345], ["Si", 0.1663, 0.1666, 0.5346], ["Si", 0.3328, 0.5008, 0.5348], ["Si", 0.4996, 0.8349, 0.5341], ["Si", 0.5012, 0.3341, 0.5348], ["Si", 0.6667, 0.6673, 0.5339], ["Si", 0.8336, 0.0008, 0.5342], ["Si", 0.6667, 0.1679, 0.5355], ["Si", 0.8346, 0.5008, 0.5348], ["Si", 0.0003, 0.8347, 0.5349], ["Si", 0.0003, 0.3337, 0.5353], ["C", 0.1667, 0.5, 0.5213], ["C", 0.3333, 0.8333, 0.5213], ["C", 0.1667, 1.0, 0.5213], ["C", 0.3333, 0.3333, 0.5213], ["C", 0.5, 0.6667, 0.5213], ["C", 0.5, 0.1667, 0.5213], ["C", 0.6667, 0.5, 0.5213], ["C", 0.8333, 0.8333, 0.5213], ["C", 0.6667, 1.0, 0.5213], ["C", 0.8333, 0.3333, 0.5213], ["C", 0.0, 0.6667, 0.5213], ["C", 0.0, 0.1667, 0.5213], ["Si", 0.1667, 0.5, 0.4806], ["Si", 0.3333, 0.8333, 0.4806], ["Si", 0.1667, 1.0, 0.4806], ["Si", 0.3333, 0.3333, 0.4806], ["Si", 0.5, 0.6667, 0.4806], ["Si", 0.5, 0.1667, 0.4806], ["Si", 0.6667, 0.5, 0.4806], ["Si", 0.8333, 0.8333, 0.4806], ["Si", 0.6667, 1.0, 0.4806], ["Si", 0.8333, 0.3333, 0.4806], ["Si", 0.0, 0.6667, 0.4806], ["Si", 0.0, 0.1667, 0.4806], ["C", 0.1667, 0.6667, 0.467], ["C", 0.3333, 0.0, 0.467], ["C", 0.1667, 0.1667, 0.467], ["C", 0.3333, 0.5, 0.467], ["C", 0.5, 0.8333, 0.467], ["C", 0.5, 0.3333, 0.467], ["C", 0.6667, 0.6667, 0.467], ["C", 0.8333, 0.0, 0.467], ["C", 0.6667, 0.1667, 0.467], ["C", 0.8333, 0.5, 0.467], ["C", 0.0, 0.8333, 0.467], ["C", 0.0, 0.3333, 0.467], ["Si", 0.1667, 0.6667, 0.4265], ["Si", 0.3333, 0.0, 0.4265], ["Si", 0.1667, 0.1667, 0.4265], ["Si", 0.3333, 0.5, 0.4265], ["Si", 0.5, 0.8333, 0.4265], ["Si", 0.5, 0.3333, 0.4265], ["Si", 0.6667, 0.6667, 0.4265], ["Si", 0.8333, 0.0, 0.4265], ["Si", 0.6667, 0.1667, 0.4265], ["Si", 0.8333, 0.5, 0.4265], ["Si", 0.0, 0.8333, 0.4265], ["Si", 0.0, 0.3333, 0.4265], ["C", 1.0, 0.5, 0.4131], ["C", 0.1667, 0.8333, 0.4131], ["C", 0.0, 0.0, 0.4131], ["C", 0.1667, 0.3333, 0.4131], ["C", 0.3333, 0.6667, 0.4131], ["C", 0.3333, 0.1667, 0.4131], ["C", 0.5, 0.5, 0.4131], ["C", 0.6667, 0.8333, 0.4131], ["C", 0.5, 1.0, 0.4131], ["C", 0.6667, 0.3333, 0.4131], ["C", 0.8333, 0.6667, 0.4131], ["C", 0.8333, 0.1667, 0.4131], ["Si", 1.0, 0.5, 0.3724], ["Si", 0.1667, 0.8333, 0.3724], ["Si", 0.0, 0.0, 0.3724], ["Si", 0.1667, 0.3333, 0.3724], ["Si", 0.3333, 0.6667, 0.3724], ["Si", 0.3333, 0.1667, 0.3724], ["Si", 0.5, 0.5, 0.3724], ["Si", 0.6667, 0.8333, 0.3724], ["Si", 0.5, 1.0, 0.3724], ["Si", 0.6667, 0.3333, 0.3724], ["Si", 0.8333, 0.6667, 0.3724], ["Si", 0.8333, 0.1667, 0.3724], ["C", 0.1667, 0.6667, 0.3588], ["C", 0.3333, 0.0, 0.3588], ["C", 0.1667, 0.1667, 0.3588], ["C", 0.3333, 0.5, 0.3588], ["C", 0.5, 0.8333, 0.3588], ["C", 0.5, 0.3333, 0.3588], ["C", 0.6667, 0.6667, 0.3588], ["C", 0.8333, 0.0, 0.3588], ["C", 0.6667, 0.1667, 0.3588], ["C", 0.8333, 0.5, 0.3588], ["C", 0.0, 0.8333, 0.3588], ["C", 0.0, 0.3333, 0.3588], ["H", 0.1667, 0.6667, 0.3358], ["H", 0.3333, 0.0, 0.3358], ["H", 0.1667, 0.1667, 0.3358], ["H", 0.3333, 0.5, 0.3358], ["H", 0.5, 0.8333, 0.3358], ["H", 0.5, 0.3333, 0.3358], ["H", 0.6667, 0.6667, 0.3358], ["H", 0.8333, 0.0, 0.3358], ["H", 0.6667, 0.1667, 0.3358], ["H", 0.8333, 0.5, 0.3358], ["H", 0.0, 0.8333, 0.3358], ["H", 0.0, 0.3333, 0.3358], ["Si", 0.0002, 0.5043, 0.9997], ["Si", 0.1681, 0.8303, 0.9997], ["Si", 0.0033, 0.0021, 0.0006], ["Si", 0.1652, 0.331, 0.9989], ["Si", 0.3385, 0.6706, 0.0005], ["Si", 0.3358, 0.1653, 1.0], ["Si", 0.5012, 0.5, 0.999], ["Si", 0.6656, 0.8405, 0.0008], ["Si", 0.499, 0.9976, 0.0011], ["Si", 0.6673, 0.337, 0.9992], ["Si", 0.8281, 0.6652, 0.9995], ["Si", 0.8356, 0.1672, 0.9995], ["C", 0.1687, 0.6663, 0.0136], ["C", 0.3321, 0.9976, 0.0137], ["C", 0.1704, 0.1682, 0.0137], ["C", 0.3335, 0.4992, 0.0118], ["C", 0.4998, 0.835, 0.0156], ["C", 0.5006, 0.3338, 0.0134], ["C", 0.6649, 0.6697, 0.0131], ["C", 0.8357, 0.0022, 0.014], ["C", 0.6673, 0.1683, 0.0119], ["C", 0.8329, 0.5014, 0.0136], ["C", 0.9996, 0.831, 0.0121], ["C", 0.0004, 0.3361, 0.0127], ["Si", 0.1671, 0.6666, 0.0541], ["Si", 0.3327, 0.9992, 0.0542], ["Si", 0.1676, 0.1673, 0.054], ["Si", 0.3334, 0.4995, 0.0534], ["Si", 0.4999, 0.8335, 0.055], ["Si", 0.5001, 0.3335, 0.0539], ["Si", 0.6662, 0.6671, 0.0538], ["Si", 0.8337, 0.0005, 0.0542], ["Si", 0.667, 0.1673, 0.0536], ["Si", 0.8331, 0.5001, 0.054], ["Si", 0.9997, 0.8326, 0.0536], ["Si", 0.0001, 0.3339, 0.0536], ["C", 0.1667, 0.5, 0.0675], ["C", 0.3333, 0.8333, 0.0675], ["C", 0.1667, 1.0, 0.0675], ["C", 0.3333, 0.3333, 0.0675], ["C", 0.5, 0.6667, 0.0675], ["C", 0.5, 0.1667, 0.0675], ["C", 0.6667, 0.5, 0.0675], ["C", 0.8333, 0.8333, 0.0675], ["C", 0.6667, 1.0, 0.0675], ["C", 0.8333, 0.3333, 0.0675], ["C", 0.0, 0.6667, 0.0675], ["C", 0.0, 0.1667, 0.0675], ["Si", 0.1667, 0.5, 0.1082], ["Si", 0.3333, 0.8333, 0.1082], ["Si", 0.1667, 1.0, 0.1082], ["Si", 0.3333, 0.3333, 0.1082], ["Si", 0.5, 0.6667, 0.1082], ["Si", 0.5, 0.1667, 0.1082], ["Si", 0.6667, 0.5, 0.1082], ["Si", 0.8333, 0.8333, 0.1082], ["Si", 0.6667, 1.0, 0.1082], ["Si", 0.8333, 0.3333, 0.1082], ["Si", 0.0, 0.6667, 0.1082], ["Si", 0.0, 0.1667, 0.1082], ["C", 0.1667, 0.6667, 0.1217], ["C", 0.3333, 0.0, 0.1217], ["C", 0.1667, 0.1667, 0.1217], ["C", 0.3333, 0.5, 0.1217], ["C", 0.5, 0.8333, 0.1217], ["C", 0.5, 0.3333, 0.1217], ["C", 0.6667, 0.6667, 0.1217], ["C", 0.8333, 0.0, 0.1217], ["C", 0.6667, 0.1667, 0.1217], ["C", 0.8333, 0.5, 0.1217], ["C", 0.0, 0.8333, 0.1217], ["C", 0.0, 0.3333, 0.1217], ["Si", 0.1667, 0.6667, 0.1623], ["Si", 0.3333, 0.0, 0.1623], ["Si", 0.1667, 0.1667, 0.1623], ["Si", 0.3333, 0.5, 0.1623], ["Si", 0.5, 0.8333, 0.1623], ["Si", 0.5, 0.3333, 0.1623], ["Si", 0.6667, 0.6667, 0.1623], ["Si", 0.8333, 0.0, 0.1623], ["Si", 0.6667, 0.1667, 0.1623], ["Si", 0.8333, 0.5, 0.1623], ["Si", 0.0, 0.8333, 0.1623], ["Si", 0.0, 0.3333, 0.1623], ["C", 1.0, 0.5, 0.1757], ["C", 0.1667, 0.8333, 0.1757], ["C", 0.0, 0.0, 0.1757], ["C", 0.1667, 0.3333, 0.1757], ["C", 0.3333, 0.6667, 0.1757], ["C", 0.3333, 0.1667, 0.1757], ["C", 0.5, 0.5, 0.1757], ["C", 0.6667, 0.8333, 0.1757], ["C", 0.5, 1.0, 0.1757], ["C", 0.6667, 0.3333, 0.1757], ["C", 0.8333, 0.6667, 0.1757], ["C", 0.8333, 0.1667, 0.1757], ["Si", 1.0, 0.5, 0.2164], ["Si", 0.1667, 0.8333, 0.2164], ["Si", 0.0, 0.0, 0.2164], ["Si", 0.1667, 0.3333, 0.2164], ["Si", 0.3333, 0.6667, 0.2164], ["Si", 0.3333, 0.1667, 0.2164], ["Si", 0.5, 0.5, 0.2164], ["Si", 0.6667, 0.8333, 0.2164], ["Si", 0.5, 1.0, 0.2164], ["Si", 0.6667, 0.3333, 0.2164], ["Si", 0.8333, 0.6667, 0.2164], ["Si", 0.8333, 0.1667, 0.2164], ["C", 0.1667, 0.6667, 0.2299], ["C", 0.3333, 0.0, 0.2299], ["C", 0.1667, 0.1667, 0.2299], ["C", 0.3333, 0.5, 0.2299], ["C", 0.5, 0.8333, 0.2299], ["C", 0.5, 0.3333, 0.2299], ["C", 0.6667, 0.6667, 0.2299], ["C", 0.8333, 0.0, 0.2299], ["C", 0.6667, 0.1667, 0.2299], ["C", 0.8333, 0.5, 0.2299], ["C", 0.0, 0.8333, 0.2299], ["C", 0.0, 0.3333, 0.2299], ["H", 0.1667, 0.6667, 0.2529], ["H", 0.3333, 0.0, 0.2529], ["H", 0.1667, 0.1667, 0.2529], ["H", 0.3333, 0.5, 0.2529], ["H", 0.5, 0.8333, 0.2529], ["H", 0.5, 0.3333, 0.2529], ["H", 0.6667, 0.6667, 0.2529], ["H", 0.8333, 0.0, 0.2529], ["H", 0.6667, 0.1667, 0.2529], ["H", 0.8333, 0.5, 0.2529], ["H", 0.0, 0.8333, 0.2529], ["H", 0.0, 0.3333, 0.2529], ["O", 0.0215, 0.2949, 0.7223], ["O", 0.6391, 0.6884, 0.7425], ["Si", 0.5184, 0.7827, 0.6433], ["O", 0.6637, 0.4991, 0.915], ["Ti", 0.0277, 0.8808, 0.9058], ["O", 0.7799, 0.9521, 0.6672], ["O", 0.8817, 0.8826, 0.8194], ["Si", 0.2512, 0.0943, 0.6989], ["O", 0.6467, 0.5139, 0.6673], ["O", 0.0312, 0.9114, 0.8675], ["Ti", 0.9933, 0.1564, 0.9452], ["O", 0.5171, 0.6703, 0.6664], ["O", 0.6021, 0.1203, 0.8513], ["O", 0.0018, 0.1959, 0.6681], ["Ti", 0.2236, 0.0065, 0.7987], ["O", 0.8406, 0.9572, 0.7362], ["O", 0.6028, 0.894, 0.7138], ["O", 0.3607, 0.3872, 0.6665], ["O", 0.1462, 0.3098, 0.964], ["Si", 0.3832, 0.2923, 0.7494], ["Si", 0.7685, 0.5308, 0.6446], ["O", 0.6961, 0.0019, 0.8933], ["O", 0.5463, 0.7486, 0.9225], ["O", 0.2049, 0.3204, 0.8721], ["Si", 0.4929, 0.7676, 0.7939], ["O", 0.1245, 0.6764, 0.8697], ["Si", 0.928, 0.7968, 0.7964], ["O", 0.987, 0.7061, 0.9212], ["O", 0.5378, 0.425, 0.7622], ["Si", 0.949, 0.2732, 0.6912], ["O", 0.1729, 0.8163, 0.9639], ["O", 0.3689, 0.7046, 0.624], ["O", 0.1085, 0.0268, 0.7197], ["O", 0.0131, 0.9052, 0.7688], ["Si", 0.0048, 0.9984, 0.842], ["O", 0.2686, 0.4683, 0.8206], ["Si", 0.4764, 0.9749, 0.8356], ["O", 0.7346, 0.7212, 0.8811], ["O", 0.9819, 0.0124, 0.6244], ["Ti", 0.3543, 0.4701, 0.8553], ["O", 0.5077, 0.5173, 0.6217], ["O", 0.4225, 0.8865, 0.9195], ["O", 0.6481, 0.8644, 0.9667], ["Si", 0.6818, 0.547, 0.8805], ["O", 0.9743, 0.3637, 0.8663], ["Si", 0.1185, 0.3211, 0.7509], ["O", 0.5201, 0.1615, 0.9134], ["Ti", 0.9756, 0.5243, 0.8534], ["O", 0.7868, 0.6503, 0.7848], ["Ti", 0.3757, 0.0417, 0.9374], ["O", 0.1785, 0.3156, 0.6243], ["Si", 0.1861, 0.5318, 0.8008], ["O", 0.2861, 0.3706, 0.7444], ["O", 0.3936, 0.9024, 0.8665], ["O", 0.1906, 0.128, 0.6696], ["Ti", 0.3124, 0.8945, 0.6525], ["O", 0.1102, 0.4334, 0.7724], ["O", 0.8492, 0.1658, 0.9643], ["Si", 0.2586, 0.2526, 0.6457], ["O", 0.5203, 0.496, 0.9638], ["O", 0.3617, 0.6233, 0.873], ["Si", 0.6237, 0.5952, 0.7716], ["O", 0.6516, 0.8363, 0.6209], ["O", 0.3368, 0.1935, 0.6233], ["O", 0.5304, 0.8696, 0.8221], ["O", 0.9997, 0.222, 0.9092], ["O", 0.3143, 0.1545, 0.7712], ["Si", 0.0832, 0.6678, 0.943], ["Si", 0.6634, 0.4988, 0.9495], ["O", 0.9092, 0.5839, 0.6641], ["O", 0.4883, 0.978, 0.9655], ["O", 0.1761, 0.8601, 0.6243], ["O", 0.6692, 0.3599, 0.9639], ["O", 0.8039, 0.5239, 0.8638], ["O", 0.1844, 0.6352, 0.9222], ["O", 0.055, 0.5361, 0.8176], ["Si", 0.4959, 0.8275, 0.948], ["O", 0.2, 0.7066, 0.6657], ["Si", 0.0047, 0.0152, 0.7461], ["O", 0.3835, 0.2238, 0.7175], ["Si", 0.509, 0.5225, 0.6565], ["O", 0.0022, 0.5299, 0.9646], ["O", 0.3495, 0.1495, 0.9652], ["Si", 0.0475, 0.5647, 0.6581], ["O", 0.5257, 0.9123, 0.6644], ["O", 0.362, 0.6933, 0.9657], ["O", 0.9563, 0.1087, 0.8549], ["O", 0.0304, 0.5142, 0.6243], ["Si", 0.0304, 0.2531, 0.8755], ["Si", 0.673, 0.9901, 0.6857], ["O", 0.3186, 0.6883, 0.7889], ["O", 0.2149, 0.992, 0.9156], ["Si", 0.8998, 0.0721, 0.6453], ["Ti", 0.715, 0.8478, 0.9039], ["O", 0.5421, 0.644, 0.7953], ["O", 0.7691, 0.1647, 0.692], ["O", 0.5909, 0.8778, 0.7684], ["O", 0.0769, 0.8086, 0.8079], ["O", 0.0497, 0.1602, 0.7644], ["O", 0.7007, 0.3802, 0.6252], ["O", 0.8317, 0.147, 0.6242], ["O", 0.0147, 0.4337, 0.6792], ["O", 0.3073, 0.9894, 0.685], ["Ti", 0.2881, 0.7232, 0.89], ["Ti", 0.5583, 0.0505, 0.8888], ["O", 0.8156, 0.6643, 0.6221], ["O", 0.8019, 0.6436, 0.9643], ["O", 0.1564, 0.0872, 0.8236], ["O", 0.5262, 0.4717, 0.8636], ["O", 0.0118, 0.0164, 0.9662], ["Si", 0.6685, 0.853, 0.7408], ["O", 0.3786, 0.0026, 0.8132], ["O", 0.461, 0.9989, 0.6229], ["O", 0.9017, 0.9425, 0.9187]]}, "structure_after_r2scan": {"lattice_angstrom": [[9.228, 5.328, 0.0], [-9.228, 5.328, 0.0], [0.0, 0.0, 46.546]], "sites_fractional": [["Si", 0.006, 0.5022, 0.5898], ["Si", 0.1666, 0.8383, 0.589], ["Si", 0.9957, 0.0005, 0.5887], ["Si", 0.1679, 0.3298, 0.5896], ["Si", 0.3385, 0.6737, 0.5885], ["Si", 0.3337, 0.1703, 0.5883], ["Si", 0.5011, 0.5027, 0.5873], ["Si", 0.663, 0.8337, 0.5861], ["Si", 0.4922, 0.001, 0.5892], ["Si", 0.6731, 0.3418, 0.5902], ["Si", 0.8314, 0.6677, 0.5877], ["Si", 0.8304, 0.1627, 0.5895], ["C", 0.1694, 0.6706, 0.5762], ["C", 0.3305, 0.0036, 0.5746], ["C", 0.1649, 0.1653, 0.575], ["C", 0.3317, 0.5014, 0.576], ["C", 0.4993, 0.8382, 0.574], ["C", 0.5033, 0.336, 0.5756], ["C", 0.6661, 0.6682, 0.574], ["C", 0.8313, 0.9998, 0.5744], ["C", 0.6657, 0.1693, 0.5776], ["C", 0.839, 0.5034, 0.5754], ["C", 0.9986, 0.8353, 0.576], ["C", 0.0002, 0.3319, 0.5769], ["Si", 0.1672, 0.6674, 0.5351], ["Si", 0.3326, 0.0005, 0.5346], ["Si", 0.166, 0.1659, 0.5347], ["Si", 0.3325, 0.5, 0.5349], ["Si", 0.4995, 0.8343, 0.5342], ["Si", 0.501, 0.3334, 0.5349], ["Si", 0.6666, 0.6667, 0.534], ["Si", 0.8332, 0.0001, 0.5343], ["Si", 0.6663, 0.1671, 0.5356], ["Si", 0.8345, 0.5002, 0.5349], ["Si", 1.0, 0.8339, 0.5349], ["Si", 1.0, 0.3327, 0.5354], ["C", 0.1667, 0.5, 0.5213], ["C", 0.3333, 0.8333, 0.5213], ["C", 0.1667, 1.0, 0.5213], ["C", 0.3333, 0.3333, 0.5213], ["C", 0.5, 0.6667, 0.5213], ["C", 0.5, 0.1667, 0.5213], ["C", 0.6667, 0.5, 0.5213], ["C", 0.8333, 0.8333, 0.5213], ["C", 0.6667, 1.0, 0.5213], ["C", 0.8333, 0.3333, 0.5213], ["C", 0.0, 0.6667, 0.5213], ["C", 0.0, 0.1667, 0.5213], ["Si", 0.1667, 0.5, 0.4806], ["Si", 0.3333, 0.8333, 0.4806], ["Si", 0.1667, 1.0, 0.4806], ["Si", 0.3333, 0.3333, 0.4806], ["Si", 0.5, 0.6667, 0.4806], ["Si", 0.5, 0.1667, 0.4806], ["Si", 0.6667, 0.5, 0.4806], ["Si", 0.8333, 0.8333, 0.4806], ["Si", 0.6667, 1.0, 0.4806], ["Si", 0.8333, 0.3333, 0.4806], ["Si", 0.0, 0.6667, 0.4806], ["Si", 0.0, 0.1667, 0.4806], ["C", 0.1667, 0.6667, 0.467], ["C", 0.3333, 0.0, 0.467], ["C", 0.1667, 0.1667, 0.467], ["C", 0.3333, 0.5, 0.467], ["C", 0.5, 0.8333, 0.467], ["C", 0.5, 0.3333, 0.467], ["C", 0.6667, 0.6667, 0.467], ["C", 0.8333, 0.0, 0.467], ["C", 0.6667, 0.1667, 0.467], ["C", 0.8333, 0.5, 0.467], ["C", 0.0, 0.8333, 0.467], ["C", 0.0, 0.3333, 0.467], ["Si", 0.1667, 0.6667, 0.4265], ["Si", 0.3333, 0.0, 0.4265], ["Si", 0.1667, 0.1667, 0.4265], ["Si", 0.3333, 0.5, 0.4265], ["Si", 0.5, 0.8333, 0.4265], ["Si", 0.5, 0.3333, 0.4265], ["Si", 0.6667, 0.6667, 0.4265], ["Si", 0.8333, 0.0, 0.4265], ["Si", 0.6667, 0.1667, 0.4265], ["Si", 0.8333, 0.5, 0.4265], ["Si", 0.0, 0.8333, 0.4265], ["Si", 0.0, 0.3333, 0.4265], ["C", 1.0, 0.5, 0.4131], ["C", 0.1667, 0.8333, 0.4131], ["C", 0.0, 0.0, 0.4131], ["C", 0.1667, 0.3333, 0.4131], ["C", 0.3333, 0.6667, 0.4131], ["C", 0.3333, 0.1667, 0.4131], ["C", 0.5, 0.5, 0.4131], ["C", 0.6667, 0.8333, 0.4131], ["C", 0.5, 1.0, 0.4131], ["C", 0.6667, 0.3333, 0.4131], ["C", 0.8333, 0.6667, 0.4131], ["C", 0.8333, 0.1667, 0.4131], ["Si", 1.0, 0.5, 0.3724], ["Si", 0.1667, 0.8333, 0.3724], ["Si", 0.0, 0.0, 0.3724], ["Si", 0.1667, 0.3333, 0.3724], ["Si", 0.3333, 0.6667, 0.3724], ["Si", 0.3333, 0.1667, 0.3724], ["Si", 0.5, 0.5, 0.3724], ["Si", 0.6667, 0.8333, 0.3724], ["Si", 0.5, 1.0, 0.3724], ["Si", 0.6667, 0.3333, 0.3724], ["Si", 0.8333, 0.6667, 0.3724], ["Si", 0.8333, 0.1667, 0.3724], ["C", 0.1667, 0.6667, 0.3588], ["C", 0.3333, 0.0, 0.3588], ["C", 0.1667, 0.1667, 0.3588], ["C", 0.3333, 0.5, 0.3588], ["C", 0.5, 0.8333, 0.3588], ["C", 0.5, 0.3333, 0.3588], ["C", 0.6667, 0.6667, 0.3588], ["C", 0.8333, 0.0, 0.3588], ["C", 0.6667, 0.1667, 0.3588], ["C", 0.8333, 0.5, 0.3588], ["C", 0.0, 0.8333, 0.3588], ["C", 0.0, 0.3333, 0.3588], ["H", 0.1667, 0.6667, 0.3358], ["H", 0.3333, 0.0, 0.3358], ["H", 0.1667, 0.1667, 0.3358], ["H", 0.3333, 0.5, 0.3358], ["H", 0.5, 0.8333, 0.3358], ["H", 0.5, 0.3333, 0.3358], ["H", 0.6667, 0.6667, 0.3358], ["H", 0.8333, 0.0, 0.3358], ["H", 0.6667, 0.1667, 0.3358], ["H", 0.8333, 0.5, 0.3358], ["H", 0.0, 0.8333, 0.3358], ["H", 0.0, 0.3333, 0.3358], ["Si", 0.9994, 0.5009, 0.0008], ["Si", 0.1672, 0.8267, 0.9997], ["Si", 0.0017, 0.0007, 0.0002], ["Si", 0.166, 0.3312, 0.9997], ["Si", 0.338, 0.6679, 0.0012], ["Si", 0.3356, 0.1623, 0.9996], ["Si", 0.5011, 0.4977, 0.9992], ["Si", 0.6646, 0.8376, 0.0006], ["Si", 0.4981, 0.9947, 0.0009], ["Si", 0.6666, 0.3342, 0.9995], ["Si", 0.8274, 0.6624, 0.9994], ["Si", 0.8346, 0.1659, 0.0001], ["C", 0.1682, 0.6641, 0.014], ["C", 0.3314, 0.995, 0.0135], ["C", 0.1699, 0.1661, 0.0133], ["C", 0.3341, 0.4977, 0.0123], ["C", 0.4999, 0.8333, 0.0156], ["C", 0.4995, 0.3311, 0.0134], ["C", 0.6649, 0.6681, 0.013], ["C", 0.8347, 0.9999, 0.0138], ["C", 0.6659, 0.1657, 0.012], ["C", 0.8324, 0.4992, 0.0139], ["C", 0.9992, 0.8299, 0.0115], ["C", 0.0001, 0.3339, 0.0133], ["Si", 0.1671, 0.6664, 0.0543], ["Si", 0.3326, 0.9986, 0.0541], ["Si", 0.1677, 0.1668, 0.0538], ["Si", 0.3335, 0.4992, 0.0537], ["Si", 0.4999, 0.8334, 0.0549], ["Si", 0.4996, 0.3329, 0.0538], ["Si", 0.6661, 0.6669, 0.0537], ["Si", 0.8335, 0.9998, 0.0541], ["Si", 0.6666, 0.1667, 0.0536], ["Si", 0.8328, 0.4997, 0.0541], ["Si", 0.9996, 0.8323, 0.0534], ["Si", 1.0, 0.3335, 0.0539], ["C", 0.1667, 0.5, 0.0675], ["C", 0.3333, 0.8333, 0.0675], ["C", 0.1667, 1.0, 0.0675], ["C", 0.3333, 0.3333, 0.0675], ["C", 0.5, 0.6667, 0.0675], ["C", 0.5, 0.1667, 0.0675], ["C", 0.6667, 0.5, 0.0675], ["C", 0.8333, 0.8333, 0.0675], ["C", 0.6667, 1.0, 0.0675], ["C", 0.8333, 0.3333, 0.0675], ["C", 0.0, 0.6667, 0.0675], ["C", 0.0, 0.1667, 0.0675], ["Si", 0.1667, 0.5, 0.1082], ["Si", 0.3333, 0.8333, 0.1082], ["Si", 0.1667, 1.0, 0.1082], ["Si", 0.3333, 0.3333, 0.1082], ["Si", 0.5, 0.6667, 0.1082], ["Si", 0.5, 0.1667, 0.1082], ["Si", 0.6667, 0.5, 0.1082], ["Si", 0.8333, 0.8333, 0.1082], ["Si", 0.6667, 1.0, 0.1082], ["Si", 0.8333, 0.3333, 0.1082], ["Si", 0.0, 0.6667, 0.1082], ["Si", 0.0, 0.1667, 0.1082], ["C", 0.1667, 0.6667, 0.1217], ["C", 0.3333, 0.0, 0.1217], ["C", 0.1667, 0.1667, 0.1217], ["C", 0.3333, 0.5, 0.1217], ["C", 0.5, 0.8333, 0.1217], ["C", 0.5, 0.3333, 0.1217], ["C", 0.6667, 0.6667, 0.1217], ["C", 0.8333, 0.0, 0.1217], ["C", 0.6667, 0.1667, 0.1217], ["C", 0.8333, 0.5, 0.1217], ["C", 0.0, 0.8333, 0.1217], ["C", 0.0, 0.3333, 0.1217], ["Si", 0.1667, 0.6667, 0.1623], ["Si", 0.3333, 0.0, 0.1623], ["Si", 0.1667, 0.1667, 0.1623], ["Si", 0.3333, 0.5, 0.1623], ["Si", 0.5, 0.8333, 0.1623], ["Si", 0.5, 0.3333, 0.1623], ["Si", 0.6667, 0.6667, 0.1623], ["Si", 0.8333, 0.0, 0.1623], ["Si", 0.6667, 0.1667, 0.1623], ["Si", 0.8333, 0.5, 0.1623], ["Si", 0.0, 0.8333, 0.1623], ["Si", 0.0, 0.3333, 0.1623], ["C", 1.0, 0.5, 0.1757], ["C", 0.1667, 0.8333, 0.1757], ["C", 0.0, 0.0, 0.1757], ["C", 0.1667, 0.3333, 0.1757], ["C", 0.3333, 0.6667, 0.1757], ["C", 0.3333, 0.1667, 0.1757], ["C", 0.5, 0.5, 0.1757], ["C", 0.6667, 0.8333, 0.1757], ["C", 0.5, 1.0, 0.1757], ["C", 0.6667, 0.3333, 0.1757], ["C", 0.8333, 0.6667, 0.1757], ["C", 0.8333, 0.1667, 0.1757], ["Si", 1.0, 0.5, 0.2164], ["Si", 0.1667, 0.8333, 0.2164], ["Si", 0.0, 0.0, 0.2164], ["Si", 0.1667, 0.3333, 0.2164], ["Si", 0.3333, 0.6667, 0.2164], ["Si", 0.3333, 0.1667, 0.2164], ["Si", 0.5, 0.5, 0.2164], ["Si", 0.6667, 0.8333, 0.2164], ["Si", 0.5, 1.0, 0.2164], ["Si", 0.6667, 0.3333, 0.2164], ["Si", 0.8333, 0.6667, 0.2164], ["Si", 0.8333, 0.1667, 0.2164], ["C", 0.1667, 0.6667, 0.2299], ["C", 0.3333, 0.0, 0.2299], ["C", 0.1667, 0.1667, 0.2299], ["C", 0.3333, 0.5, 0.2299], ["C", 0.5, 0.8333, 0.2299], ["C", 0.5, 0.3333, 0.2299], ["C", 0.6667, 0.6667, 0.2299], ["C", 0.8333, 0.0, 0.2299], ["C", 0.6667, 0.1667, 0.2299], ["C", 0.8333, 0.5, 0.2299], ["C", 0.0, 0.8333, 0.2299], ["C", 0.0, 0.3333, 0.2299], ["H", 0.1667, 0.6667, 0.2529], ["H", 0.3333, 0.0, 0.2529], ["H", 0.1667, 0.1667, 0.2529], ["H", 0.3333, 0.5, 0.2529], ["H", 0.5, 0.8333, 0.2529], ["H", 0.5, 0.3333, 0.2529], ["H", 0.6667, 0.6667, 0.2529], ["H", 0.8333, 0.0, 0.2529], ["H", 0.6667, 0.1667, 0.2529], ["H", 0.8333, 0.5, 0.2529], ["H", 0.0, 0.8333, 0.2529], ["H", 0.0, 0.3333, 0.2529], ["O", 0.0211, 0.2742, 0.7224], ["O", 0.6192, 0.6473, 0.7413], ["Si", 0.5152, 0.7733, 0.6433], ["O", 0.6609, 0.4885, 0.9153], ["Ti", 0.0215, 0.8553, 0.906], ["O", 0.7792, 0.9393, 0.6673], ["O", 0.8737, 0.8445, 0.8184], ["Si", 0.2426, 0.0713, 0.6979], ["O", 0.645, 0.5087, 0.6674], ["O", 0.0185, 0.8697, 0.8673], ["Ti", 0.9972, 0.1644, 0.9467], ["O", 0.5096, 0.6586, 0.6663], ["O", 0.5877, 0.0828, 0.8499], ["O", 0.9975, 0.1846, 0.6678], ["Ti", 0.2134, 0.9649, 0.7979], ["O", 0.8298, 0.9114, 0.7368], ["O", 0.6, 0.869, 0.7136], ["O", 0.3586, 0.3745, 0.6669], ["O", 0.1501, 0.3162, 0.9646], ["Si", 0.374, 0.257, 0.7499], ["Si", 0.766, 0.5241, 0.6447], ["O", 0.6887, 0.9807, 0.8938], ["O", 0.5376, 0.7304, 0.9229], ["O", 0.195, 0.2774, 0.8725], ["Si", 0.4838, 0.7272, 0.7938], ["O", 0.1197, 0.6349, 0.8711], ["Si", 0.9199, 0.7601, 0.795], ["O", 0.9879, 0.6836, 0.9212], ["O", 0.5309, 0.3866, 0.7623], ["Si", 0.9444, 0.2568, 0.6918], ["O", 0.1729, 0.807, 0.9638], ["O", 0.3655, 0.6987, 0.6241], ["O", 0.0994, 0.9949, 0.7187], ["O", 0.0117, 0.8727, 0.7683], ["Si", 0.9952, 0.9576, 0.8415], ["O", 0.2588, 0.4324, 0.8222], ["Si", 0.4661, 0.9327, 0.8351], ["O", 0.7095, 0.6896, 0.8777], ["O", 0.98, 0.0051, 0.6243], ["Ti", 0.3454, 0.43, 0.8564], ["O", 0.504, 0.5089, 0.6219], ["O", 0.4153, 0.8691, 0.9197], ["O", 0.6465, 0.8597, 0.9664], ["Si", 0.6729, 0.5204, 0.8801], ["O", 0.9657, 0.3257, 0.8656], ["Si", 0.1091, 0.2869, 0.7515], ["O", 0.5129, 0.14, 0.912], ["Ti", 0.9678, 0.4897, 0.8541], ["O", 0.7788, 0.6168, 0.7826], ["Ti", 0.371, 0.03, 0.9374], ["O", 0.1768, 0.3086, 0.6247], ["Si", 0.1769, 0.4942, 0.8018], ["O", 0.2784, 0.3378, 0.7468], ["O", 0.3871, 0.8626, 0.8664], ["O", 0.1853, 0.1167, 0.6699], ["Ti", 0.3052, 0.8761, 0.6512], ["O", 0.0959, 0.3913, 0.7744], ["O", 0.8489, 0.1679, 0.9649], ["Si", 0.2543, 0.2419, 0.6458], ["O", 0.5198, 0.4919, 0.964], ["O", 0.3544, 0.5804, 0.8756], ["Si", 0.6132, 0.5578, 0.7704], ["O", 0.6487, 0.8282, 0.6211], ["O", 0.3328, 0.184, 0.6235], ["O", 0.5225, 0.8273, 0.8225], ["O", 0.9877, 0.1842, 0.9085], ["O", 0.306, 0.1175, 0.7712], ["Si", 0.0864, 0.6544, 0.9438], ["Si", 0.6618, 0.4923, 0.9499], ["O", 0.9046, 0.5714, 0.6645], ["O", 0.4851, 0.971, 0.9653], ["O", 0.1692, 0.8475, 0.6242], ["O", 0.6672, 0.3541, 0.9643], ["O", 0.7993, 0.4975, 0.8651], ["O", 0.1861, 0.6147, 0.9241], ["O", 0.0488, 0.5047, 0.8185], ["Si", 0.4931, 0.8168, 0.948], ["O", 0.195, 0.6888, 0.6658], ["Si", 0.9965, 0.9787, 0.7454], ["O", 0.3737, 0.1956, 0.7175], ["Si", 0.5045, 0.512, 0.6566], ["O", 0.0012, 0.5202, 0.9657], ["O", 0.3492, 0.143, 0.9648], ["Si", 0.0407, 0.5485, 0.6586], ["O", 0.5248, 0.9016, 0.6649], ["O", 0.361, 0.6867, 0.9665], ["O", 0.947, 0.0689, 0.8544], ["O", 0.0249, 0.5014, 0.6247], ["Si", 0.0204, 0.2138, 0.8748], ["Si", 0.6701, 0.9719, 0.6863], ["O", 0.3093, 0.6486, 0.7894], ["O", 0.2073, 0.9763, 0.9161], ["Si", 0.895, 0.0612, 0.645], ["Ti", 0.7025, 0.8192, 0.9023], ["O", 0.5331, 0.6039, 0.7949], ["O", 0.7651, 0.1453, 0.694], ["O", 0.5796, 0.8376, 0.7682], ["O", 0.0657, 0.7674, 0.8071], ["O", 0.0365, 0.1229, 0.7634], ["O", 0.6977, 0.3739, 0.6253], ["O", 0.8268, 0.1374, 0.6245], ["O", 0.0043, 0.4178, 0.6805], ["O", 0.2993, 0.9694, 0.6836], ["Ti", 0.2862, 0.6893, 0.8911], ["Ti", 0.5481, 0.0235, 0.8882], ["O", 0.8155, 0.6585, 0.6225], ["O", 0.8007, 0.6374, 0.9644], ["O", 0.1489, 0.045, 0.8237], ["O", 0.5153, 0.4274, 0.8642], ["O", 0.0067, 0.0177, 0.9654], ["Si", 0.6566, 0.8151, 0.7402], ["O", 0.3655, 0.9539, 0.8123], ["O", 0.4571, 0.9865, 0.6232], ["O", 0.8808, 0.893, 0.9184]]}, "definitions": "The barrier for holes is the channel's valence edge less the insulator's, and that for electrons is the insulator's conduction edge less the channel's. By our own rule, the glass's valence edge passes over one filled level for every 20 anions, which in oxides usually puts it 0.2 to 0.7 eV under the highest, and with nitrogen can put it further. Its conduction edge passes over up to as many empty levels that are spread over fewer than ten atoms.", "run_times": ["r²SCAN and HSE06 on the channel's crystal (8 atoms): 8 s on 16 vCPUs (Intel Xeon).", "melt, quench and vibrations of the glass with PET-MAD, 6 runs (111 atoms): 951 to 2,157 s each on 4 vCPUs (AMD EPYC, Intel Xeon).", "r²SCAN relaxation of the glass in the DFT code, 6 runs (111 atoms): 108 to 285 s each on 16 vCPUs (AMD EPYC).", "levels of the glass in the DFT code, once with HSE06 and twice with dielectric-dependent PBE0, 6 runs (111 atoms): 272 to 908 s each on 16 vCPUs (AMD EPYC, Intel Xeon).", "melt and quench of the insulator on the channel with PET-MAD, 10 runs (282 atoms): 1,135 to 5,177 s each on 16 vCPUs (AMD EPYC).", "r²SCAN relaxation of the stack in the DFT code, 10 runs (378 atoms): 194 to 346 s each on 16 vCPUs (AMD EPYC, Intel Xeon)."]}